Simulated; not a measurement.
{"material": "amorphous SiO₂/largely crystalline HfO₂ with an oxide layer of 75% Mo and 25% Te", "family": "dipole layers between amorphous silica and largely crystalline hafnia", "design": {"dopant": "Te", "codopant": "Mo", "share": 75}, "added_cations_1e14_per_cm2": {"Mo": 5.44, "Te": 1.81}, "method": "Learned potentials made this structure. NEP89 quenched the two films, and PET-MAD relaxed them, and then, with every mass set to 25 u, melted the middle of the stack at 5000 K, held it at 3200 K for 4.5 ps, cooled it to 1400 K in 9 ps and then to 100 K, and relaxed it. r²SCAN at 500 eV (PAW, Γ point, dipole correction) then relaxed it for up to 12 steps, towards 0.12 eV/Å. Atoms tagged 0 stayed where the potentials put them, and those tagged 2 moved as one body. The undoped stacks' and crystalline oxides' values were calculated beforehand in the DFT code, with the same PAW files. A threshold shift is the vacuum step of a blank, which is the same stack with a layer of HfO₂, less this stack's.", "check_against_measurements": "This method missed its check: for six elements, differences between mean shifts were 0.32 V off, where 0.25 was allowed and predicting no change gives 0.44. That supports a large change's direction, and not its size. The other quantities are unchecked. No measured shift was compared for Mo. No measured shift was compared for Te.", "limits": "There is no silicon channel, gate metal or fixed charge, and the layer was put at the interface by hand. The potentials have no explicit long-range electrostatics. PET-MAD's energies favour large dipoles more than r²SCAN's do, so it probably exaggerates differences between layers. The slab's free faces can set its gap. The melt's height is fixed by an assumed volume for each oxide, which the added thickness mostly repeats.", "note": "This is one small glass. Its step scatters from glass to glass by 0.6 to 1.2 V, depending on the layer, so only the mean of many is a prediction. A state's shares are as the DFT code divides it among the atoms, and another division would give other shares.", "zero_of_the_shifts": "The blank only adds HfO₂ to HfO₂, which should shift nothing, yet its vacuum step lies 0.26 ± 0.05 V from that of the stack with no layer, for an unknown cause. So the zero of these shifts is unsure by about that much, and those from the blank were mostly more negative than the measured ones.", "threshold_shift_of_all_cells_V": {"mean": -0.479, "standard_error": 0.072, "cells": 123, "mean_from_the_stack_with_no_layer": -0.195}, "r2SCAN": {"vacuum_step_hafnia_less_silica_eV": -1.881, "slab_gap_eV": 1.86, "highest_filled_state_shares": {"O": 0.95, "Si": 0.0, "Hf": 0.0, "Mo": 0.03, "Te": 0.02}, "lowest_empty_state_shares": {"O": 0.36, "Si": 0.01, "Hf": 0.01, "Mo": 0.62, "Te": 0.0}, "threshold_shift_V": -0.119, "largest_force_left_eV_per_angstrom": 0.09, "dopants": {"Mo": {"effective_coordination_number": 3.85, "oxygen_bond_angstrom": 1.773, "share_of_its_oxygens_on_Si": 0.04, "share_of_its_oxygens_on_Hf": 0.43}, "Te": {"effective_coordination_number": 3.64, "oxygen_bond_angstrom": 1.963, "share_of_its_oxygens_on_Si": 0.12, "share_of_its_oxygens_on_Hf": 0.5}}, "Si_O_Si_bridges": 47, "oxygens_on_one_Si": 2, "O_O_bonds": 0}, "HSE06_on_that_structure": {"vacuum_step_hafnia_less_silica_eV": -1.982, "slab_gap_eV": 2.942}, "structure_from_the_learned_potentials": {"cell_angstrom": [10.5, 10.5, 31.0], "elements": "O O O O Si O O Si O O O Si O O Si O O Si O O O O O O O O O O Si O Si O Si O O Si O Si O O O O Si O Si O O Si O O Si Si Si O O Si O O O O O Si Si O Si Si O Si Si Si O O O O O O O O O O O Hf Hf O Hf Hf O O O O O O O O O O O O O Hf O Hf O Hf O O O Hf O O O O Hf O O O O O Hf O Hf O Hf Hf Hf Hf Hf Hf Hf Hf O O O Hf Hf O O Hf O O O Hf O Hf O O Mo Mo O Mo O O O O O O O O Te O O O O Te O O O Mo Mo O O O Mo O", "tags": "101111010100111100110011010010011000100010010101010101110000000101001001112111112221212111222121222222121211122211112212112111112122122222221112111111111111111111111111111111", "positions_angstrom": [[1.05, 1.732, 10.273], [8.316, 8.392, 5.664], [3.803, 3.726, 11.7], [0.49, 0.027, 12.235], [0.977, 1.518, 11.9], [8.462, 4.475, 12.536], [6.318, 6.711, 5.486], [3.834, 2.117, 11.835], [1.421, 1.264, 5.74], [6.328, 0.533, 10.456], [6.534, 1.057, 6.164], [5.37, 5.598, 6.177], [3.912, 1.443, 10.335], [4.503, 5.262, 9.798], [8.807, 7.517, 11.109], [10.435, 2.653, 12.37], [9.181, 1.003, 5.806], [1.27, 0.757, 9.036], [4.163, 9.387, 10.352], [8.002, 1.994, 11.849], [0.269, 9.429, 5.94], [5.67, 9.144, 5.972], [7.802, 7.02, 12.294], [3.031, 7.382, 9.279], [2.613, 5.385, 7.78], [5.906, 5.307, 12.078], [7.86, 4.992, 8.342], [8.038, 2.604, 7.522], [5.098, 4.417, 11.007], [3.978, 0.631, 5.94], [2.709, 4.539, 6.396], [9.218, 6.256, 10.187], [2.701, 8.697, 10.185], [3.137, 3.019, 6.694], [5.168, 0.045, 8.238], [8.206, 8.943, 8.564], [1.552, 9.71, 9.586], [0.126, 0.5, 6.323], [1.202, 4.577, 5.804], [2.591, 0.856, 8.11], [2.464, 1.664, 12.55], [9.595, 8.329, 7.986], [6.825, 8.054, 6.247], [2.15, 8.406, 11.693], [2.78, 1.459, 6.609], [6.129, 3.24, 10.524], [8.992, 4.563, 6.002], [7.315, 5.574, 12.834], [10.44, 6.802, 6.012], [5.292, 1.754, 12.511], [10.389, 5.257, 6.485], [0.804, 8.943, 12.445], [3.793, 6.082, 8.621], [5.052, 7.026, 14.649], [9.338, 3.666, 10.174], [6.479, 1.864, 11.364], [3.939, 5.173, 5.508], [8.042, 10.459, 7.999], [7.034, 8.044, 7.876], [0.086, 0.824, 7.935], [4.993, 6.322, 7.578], [9.786, 8.22, 6.37], [7.77, 4.099, 6.992], [8.167, 8.688, 10.158], [9.235, 4.966, 9.211], [4.87, 0.219, 9.804], [6.305, 4.276, 6.334], [5.329, 0.082, 6.615], [9.069, 3.223, 11.721], [7.97, 1.132, 6.887], [10.423, 5.112, 8.119], [10.076, 8.128, 11.844], [4.616, 7.418, 21.889], [7.225, 1.077, 16.231], [5.779, 7.143, 25.46], [3.603, 1.388, 17.162], [1.988, 3.587, 21.761], [7.564, 8.399, 19.512], [4.563, 0.137, 21.917], [6.298, 3.877, 16.755], [8.542, 1.891, 23.698], [1.822, 8.888, 25.086], [4.408, 0.14, 23.987], [4.767, 3.538, 21.865], [9.656, 3.642, 23.987], [8.259, 4.954, 20.706], [5.82, 5.386, 23.504], [9.848, 4.26, 21.659], [9.427, 2.544, 16.934], [4.736, 5.982, 17.039], [8.221, 7.138, 25.512], [2.97, 0.139, 25.511], [3.293, 5.39, 23.699], [1.166, 0.315, 17.907], [0.529, 7.141, 25.458], [5.818, 2.034, 19.24], [5.779, 3.639, 25.462], [0.572, 8.888, 23.501], [2.97, 3.639, 25.514], [1.821, 5.389, 25.086], [8.221, 0.139, 25.511], [7.074, 8.888, 25.088], [7.453, 2.896, 21.387], [1.822, 1.887, 25.087], [8.109, 9.144, 17.199], [0.57, 5.39, 23.5], [1.931, 10.003, 21.161], [3.243, 8.554, 20.672], [6.952, 6.527, 21.306], [3.293, 1.89, 23.698], [8.544, 8.888, 23.697], [8.541, 5.39, 23.696], [9.302, 7.76, 18.18], [1.366, 3.146, 17.801], [8.542, 0.684, 18.707], [1.807, 7.34, 21.459], [8.22, 3.641, 25.514], [5.82, 1.881, 23.504], [2.82, 5.972, 18.39], [0.569, 1.88, 23.502], [1.155, 5.311, 21.412], [9.728, 7.084, 21.879], [7.072, 1.887, 25.088], [6.438, 8.607, 21.385], [5.145, 5.448, 21.342], [10.116, 4.161, 18.237], [8.762, 1.554, 20.525], [5.702, 1.712, 21.418], [4.407, 3.64, 23.991], [1.554, 1.661, 21.457], [2.97, 7.139, 25.512], [5.821, 8.887, 23.504], [9.793, 5.309, 16.633], [9.658, 0.14, 23.985], [7.073, 5.389, 25.089], [3.293, 8.889, 23.697], [0.53, 3.641, 25.456], [4.408, 7.141, 23.988], [5.78, 0.14, 25.46], [0.529, 0.14, 25.458], [5.172, 8.943, 19.91], [0.222, 8.772, 21.372], [0.541, 6.039, 13.973], [9.658, 7.14, 23.985], [10.34, 8.668, 19.454], [0.203, 2.025, 20.156], [0.727, 5.125, 15.391], [2.275, 1.643, 18.207], [2.086, 5.63, 16.534], [5.434, 5.31, 15.518], [5.508, 8.564, 17.196], [3.532, 5.627, 20.275], [8.611, 3.416, 19.301], [2.945, 1.644, 19.918], [2.84, 8.223, 16.06], [0.92, 8.709, 14.045], [2.81, 7.855, 18.882], [4.625, 9.854, 14.731], [1.045, 9.513, 15.782], [0.151, 8.126, 16.672], [9.827, 0.164, 21.826], [0.92, 3.502, 14.947], [7.008, 5.435, 14.449], [6.617, 9.652, 18.393], [6.204, 4.77, 19.635], [4.304, 4.331, 14.791], [8.994, 5.929, 19.101], [5.613, 3.574, 18.392], [8.793, 0.919, 16.848], [7.138, 0.18, 21.121], [9.832, 0.06, 15.601], [3.926, 3.894, 18.352], [4.521, 8.459, 15.653], [1.057, 5.309, 19.311]]}, "structure_after_r2SCAN": {"cell_angstrom": [10.5, 10.5, 31.0], "elements": "O O O O Si O O Si O O O Si O O Si O O Si O O O O O O O O O O Si O Si O Si O O Si O Si O O O O Si O Si O O Si O O Si Si Si O O Si O O O O O Si Si O Si Si O Si Si Si O O O O O O O O O O O Hf Hf O Hf Hf O O O O O O O O O O O O O Hf O Hf O Hf O O O Hf O O O O Hf O O O O O Hf O Hf O Hf Hf Hf Hf Hf Hf Hf Hf O O O Hf Hf O O Hf O O O Hf O Hf O O Mo Mo O Mo O O O O O O O O Te O O O O Te O O O Mo Mo O O O Mo O", "tags": "101111010100111100110011010010011000100010010101010101110000000101001001112111112221212111222121222222121211122211112212112111112122122222221112111111111111111111111111111111", "positions_angstrom": [[1.069, 1.755, 10.258], [8.316, 8.392, 5.664], [3.815, 3.733, 11.701], [0.5, 0.044, 12.184], [0.993, 1.536, 11.88], [8.496, 4.49, 12.534], [6.318, 6.711, 5.486], [3.846, 2.124, 11.833], [1.421, 1.264, 5.74], [6.335, 0.538, 10.456], [6.534, 1.057, 6.164], [5.37, 5.598, 6.177], [3.921, 1.446, 10.336], [4.504, 5.272, 9.801], [8.835, 7.535, 11.085], [10.449, 2.661, 12.373], [9.181, 1.003, 5.806], [1.27, 0.757, 9.036], [4.172, 9.39, 10.338], [8.008, 2.012, 11.847], [0.269, 9.429, 5.94], [5.67, 9.144, 5.972], [7.816, 7.044, 12.253], [3.033, 7.388, 9.261], [2.613, 5.385, 7.78], [5.937, 5.296, 12.067], [7.86, 4.992, 8.342], [8.038, 2.604, 7.522], [5.106, 4.42, 10.999], [3.978, 0.631, 5.94], [2.709, 4.539, 6.396], [9.237, 6.267, 10.174], [2.713, 8.702, 10.163], [3.137, 3.019, 6.694], [5.168, 0.045, 8.238], [8.206, 8.943, 8.564], [1.555, 9.714, 9.582], [0.126, 0.5, 6.323], [1.202, 4.577, 5.804], [2.591, 0.856, 8.11], [2.475, 1.667, 12.543], [9.595, 8.329, 7.986], [6.825, 8.054, 6.247], [2.171, 8.412, 11.67], [2.78, 1.459, 6.609], [6.131, 3.242, 10.508], [8.992, 4.563, 6.002], [7.352, 5.599, 12.788], [10.44, 6.802, 6.012], [5.307, 1.772, 12.504], [10.389, 5.257, 6.485], [0.831, 8.964, 12.407], [3.793, 6.082, 8.621], [5.071, 7.148, 14.47], [9.345, 3.669, 10.172], [6.489, 1.873, 11.355], [3.939, 5.173, 5.508], [8.042, 10.459, 7.999], [7.034, 8.044, 7.876], [0.086, 0.824, 7.935], [4.993, 6.322, 7.578], [9.786, 8.22, 6.37], [7.77, 4.099, 6.992], [8.18, 8.708, 10.156], [9.235, 4.966, 9.211], [4.878, 0.225, 9.801], [6.305, 4.276, 6.334], [5.329, 0.082, 6.615], [9.084, 3.227, 11.716], [7.97, 1.132, 6.887], [10.423, 5.112, 8.119], [10.095, 8.145, 11.834], [4.75, 7.712, 21.652], [7.431, 1.321, 15.98], [5.929, 7.43, 25.229], [3.47, 1.538, 16.835], [2.112, 3.84, 21.507], [7.705, 8.71, 19.277], [4.692, 0.419, 21.673], [6.392, 4.042, 16.57], [8.691, 2.179, 23.466], [1.971, 9.176, 24.855], [4.558, 0.427, 23.756], [4.904, 3.82, 21.642], [9.805, 3.929, 23.756], [8.386, 5.25, 20.478], [5.97, 5.674, 23.273], [9.989, 4.566, 21.404], [9.576, 2.801, 16.728], [4.893, 6.176, 16.958], [8.371, 7.425, 25.281], [3.119, 0.426, 25.28], [3.442, 5.677, 23.467], [0.959, 0.693, 17.598], [0.678, 7.429, 25.227], [5.899, 2.292, 19.039], [5.929, 3.926, 25.23], [0.721, 9.175, 23.27], [3.119, 3.926, 25.283], [1.971, 5.676, 24.855], [8.37, 0.426, 25.279], [7.223, 9.176, 24.856], [7.589, 3.192, 21.172], [1.972, 2.174, 24.855], [8.306, 9.473, 16.994], [0.72, 5.677, 23.269], [2.066, 10.296, 20.963], [3.403, 8.88, 20.469], [7.074, 6.82, 21.071], [3.442, 2.178, 23.466], [8.693, 9.176, 23.466], [8.691, 5.678, 23.465], [9.446, 8.059, 17.994], [1.479, 3.501, 17.571], [8.618, 0.98, 18.489], [1.955, 7.641, 21.228], [8.37, 3.928, 25.283], [5.969, 2.168, 23.273], [2.937, 6.251, 18.182], [0.719, 2.168, 23.271], [1.329, 5.593, 21.17], [9.858, 7.385, 21.654], [7.222, 2.175, 24.857], [6.58, 8.891, 21.152], [5.258, 5.73, 21.115], [10.202, 4.457, 17.996], [8.884, 1.852, 20.287], [5.848, 1.999, 21.198], [4.556, 3.928, 23.759], [1.64, 1.927, 21.198], [3.119, 7.426, 25.28], [5.97, 9.174, 23.273], [9.977, 5.52, 16.325], [9.808, 0.428, 23.754], [7.222, 5.676, 24.857], [3.442, 9.177, 23.466], [0.679, 3.928, 25.225], [4.557, 7.428, 23.756], [5.929, 0.428, 25.229], [0.678, 0.427, 25.227], [5.328, 9.242, 19.67], [0.374, 9.059, 21.159], [0.809, 6.119, 13.68], [9.808, 7.427, 23.754], [10.467, 8.983, 19.257], [0.315, 2.326, 19.878], [0.961, 5.302, 15.158], [2.221, 1.906, 17.933], [2.272, 5.932, 16.295], [5.473, 5.479, 15.386], [5.785, 8.749, 16.942], [3.614, 5.851, 20.081], [8.7, 3.712, 19.069], [2.97, 1.837, 19.603], [3.048, 8.524, 15.965], [0.996, 8.787, 14.007], [2.977, 8.128, 18.697], [4.808, 10.019, 14.486], [1.169, 9.787, 15.615], [0.323, 8.411, 16.551], [10.002, 0.484, 21.592], [1.203, 3.67, 14.782], [7.085, 5.569, 14.411], [6.767, 9.94, 18.141], [6.295, 5.064, 19.422], [4.342, 4.469, 14.703], [9.111, 6.207, 18.848], [5.693, 3.843, 18.21], [8.984, 1.158, 16.624], [7.282, 0.468, 20.914], [9.986, 0.29, 15.319], [3.996, 4.072, 18.149], [4.699, 8.655, 15.455], [1.158, 5.628, 19.078]]}, "run_times": ["melt and quench of 2 cells with the learned potential PET-MAD, 64 runs (174 atoms): 2,649 to 7,517 s each on 4 vCPUs (AMD EPYC, Intel Xeon).", "r²SCAN relaxation, 128 runs (174 atoms): 119 to 996 s each on 16 vCPUs (AMD EPYC, Intel Xeon).", "HSE06 single point, 4 runs (174 atoms): 611 to 1,104 s each on 16 vCPUs (AMD EPYC, Intel Xeon)."]}